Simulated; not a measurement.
{"film": "amorphous In₂O₃", "defect": "a proton", "series": "Protons in whole cells of amorphous In–Ga–Zn oxides, from film to film", "method": "Plane-wave PAW DFT in our DFT code, at the one k-point (¼, ¼, ¼) and at the film's own fixed lattice. r²SCAN found the structures, with the middle of a smooth cutoff at 330 eV in the searches and then at 540 eV. HSE06, DD-PBE0 and HISS are single points at those structures, at 510 eV. DD-PBE0 has 1/ε∞ = 0.243 of exact exchange, by the film's calculated ε∞, and HISS is a double range-separated hybrid. An even number of electrons was relaxed without spin, and then tested for a lower magnetic state in r²SCAN, but not in the hybrids. \"HSE06, relaxed\" has each structure converged again in HSE06. The search alone was at the k-point (½, ½, ½). A site is named by the metals about its O in the perfect film. The proton was relaxed from three starts on every O, and from more on the lower ones, with no anneal of the film. The hydride was relaxed in holes throughout the cell, and again about the lowest. A minimum or a hop wasn't kept if its atoms that move over 0.5 Å are 20 or more, and form a chain across the cell, and so join their own images. A glass can relax for good when it's disturbed. So at low or limiting minima the defect was undone and the film relaxed, and any gain of over 0.05 eV was added back there, and at each minimum that is nearer to that film than to the first. That test can miss a gain, so a low site may still owe some of its depth to one. It can also find a gain that a form hadn't taken, which puts that form too high. At −1, H was also searched throughout the cell as a hydroxyl beside two electrons that metals trap, mostly by drawing two metals together as the O between them made way. That search was at (¼, ¼, ¼), and passed over any form whose undoing left the glass itself lower. Each such form has its own correction for images. It had no hops, so how fast it arises is unknown. The table's energies are r²SCAN single points at 540 eV on the search's structures. An O's lowest minimum may also be one that the search for hops came upon, and the low sites were searched hardest. The cell's lowest were relaxed again at 540 eV. A linear fit of ours, of the hybrids' energies to interatomic distances, then picked any further minima of charge +1 that a hybrid might put under the lowest, and up to three of those were converged too. One was passed over if it lay in another relaxed film, or if its own or a neighbour's undoing showed a gain in r²SCAN, or by that fit one of over half its depth in a hybrid. No value is the fit's. A formation energy has the Fermi level at the same method's conduction edge, with the atoms at rest, counts O from ½O₂ and H from ½H₂, and has Kumagai and Oba's correction for a charge's images, as the mean over the cell's converged structures at that charge. The level is the Fermi level at which the lowest forms that were found at the two charges tie, wherever they lie in the cell. It's counted from that edge, so one in the gap is negative. Lengths, charges and harmonic wavenumbers are r²SCAN's. In, Ga and Zn count as bonded to O within 2.65, 2.35 and 2.5 Å, and to H within 2.45, 2.2 and 2.25. A bond to O is broken or made if it passes that by 0.15 Å on both sides.", "film's_making": "The film is modelled by 7 cubic, periodic and stoichiometric cells of 180 atoms, with no surface and no hydrogen of their own. A learned potential cooled each from a melt, at 30 K/ps from 1,900 to 700 K, at no pressure. Most compositions were cooled more slowly, but those like this one then tend to crystallise. 5 more of this film's cells were dropped for beginning to crystallise. r²SCAN relaxed the cells to zero pressure, though a cube keeps a shear stress of about 1 GPa, and aged them: it put a vacancy (neutral, and +2) or a proton at each O, or a hydride beside each metal atom, relaxed, undid that and relaxed again, and kept any form that was over 0.04 eV lower with no O–O or metal–metal bond. A wider search can still find lower ones. A sputtered or ALD film isn't made so, and its structure may differ.", "known_errors": "In six cells of different compositions, r²SCAN's search for the proton went on with more starts at every O and about 70% more hops, which lowered the lowest site in one, by 0.06 eV. An anneal by a learned potential, of 32 ps at up to 900 K, then led to a deeper site in two, by 0.12 and 0.18 eV (9 and 15% of the long-range barrier), or in all six, by up to 0.5, if changes that span the cell count. None of those cells was of lowered density. Some of a site's depth in a hybrid may be a gain of the film's that r²SCAN lacks. The remaining tests were of defects at single sites in such films. Forms in five compositions were relaxed again in cells eight times as large, in r²SCAN at the lower cutoff and with no new search. Some bare vacancies then gave their electrons to the band, and fell by 0.4 to 1.5 eV (30% of r²SCAN's gap or more), so the small cell can hold forms that a film wouldn't. They were all three neutral ones whose filled level lay within 0.3 eV of the conduction edge, three of 13 from there to 0.7, and seven of nine at +1 within 0.6, but none of 13 deeper forms. With electrons kept at the defect, 39 levels moved by 0.05 eV (root mean square; 4% of that gap), and 81 formation energies by 0.06, but 20 others, in which more than five atoms move over 0.5 Å, by 0.18 (15%). At the same structures, 16 r²SCAN levels differed in VASP by 0.04 eV, and 40 formation energies by 0.07 (root mean squares; 3 and 5% of the gap). From each method's conduction edge, 29 levels lay on average 0.57 eV higher in r²SCAN than in the RPA with G₀W₀'s edge, and 0.40 higher in HSE06 (19 and 14% of G₀W₀'s gap). DD-PBE0's and HISS's differed from the RPA's by 2 and 5% of it (root mean squares), though their gaps are 17% wider. Those tests were made before the hydroxyl was searched at −1. With about twice the starts its energy stayed within 0.05 eV at 17 of 24 sites, fell at six, by up to 0.3 eV (about 25% of r²SCAN's gap), and rose at one, by 0.4. A site then also starts from the whole cell's other minima, which lowered about one in eight, by a median of 0.3 eV and up to 1.2. Others may be missed by as much. In cells eight times as large, 20 forms with two electrons trapped beside one H were relaxed again too. Five of the nine whose filled level lay over r²SCAN's conduction edge or within 0.3 eV of it gave them to the band, but none of 11 deeper ones. With their electrons kept, their levels moved by 0.05 eV (root mean square; 3% of r²SCAN's gap). With the hydroxyl, 13 r²SCAN levels differed in VASP by 0.02 eV (2% of the gap), and 11 lay on average 0.57 eV over the RPA's, HSE06's 0.36 over, DD-PBE0's 0.04 under and HISS's 0.06 over (19, 12, 1 and 2% of G₀W₀'s gap). The correction for images puts its whole charge at the H, which by a model of two point charges lowers its level by about 0.02 eV.", "lab_check": "We found no measured thermodynamic level or formation energy of this defect in an amorphous film, so those and their trends with composition are unchecked. r²SCAN and HSE06 make H a shallow donor in crystalline ZnO, In₂O₃ and β-Ga₂O₃, as H or muonium is observed to be, while DD-PBE0 and HISS put its (+1/−1) level 0.3 eV under β-Ga₂O₃'s conduction edge. In dense amorphous InGaZnO₄ each method makes the lowest H⁺ stabler than the lowest H⁻ up to the conduction edge, in all eight cells, and in HSE06 no neutral atom was stable at any of 58 sites, as measured carriers and muons imply. A hydroxyl beside two trapped electrons, which was searched after that check, is stabler than the cell's lowest H⁺ at the edge in one of them in DD-PBE0 and HISS, and in none in r²SCAN or HSE06. With no bar set, H⁻'s filled level there (at the 50 or so sites where it stood out from the valence band) was on average 27% shallower in HSE06 than a measured state that grows with H but may be OH's, and 3 to 6% deeper in HISS and DD-PBE0. Five of hydrogen's harmonic wavenumbers in crystalline ZnO and In₂O₃ were 5.3% from measured ones in r²SCAN (root mean square, with the stretches' anharmonicity taken out), which just misses our bar of 5%. HSE06's gap of amorphous InGaZnO₄ is 21% under measured ones, and DD-PBE0's and HISS's are 8 to 9% over.", "cell": {"name": "cell 5", "atoms": "In72 O108", "side_Å": 13.43, "film's_density_g/cm³": 6.77, "defects_per_cm³": "4e+20"}, "table_in_r²SCAN": {"columns": "the O and its metals; and at its lowest minimum, H's distances to that O and to the next in Å, the furthest move of an atom of the film in Å, and the energy. Energies are in eV, over the table's lowest.", "rows": ["72 In4 1.015 1.51 0.3 1.21", "73 In4 1.008 1.66 0.7 0.97", "74 In4 0.980 2.21 1.0 0.85", "75 In4 0.991 1.82 0.5 0.46", "76 In4 0.971 2.27 0.6 0.79", "77 In4 1.063 1.46 0.7 0.94", "78 In4 1.026 1.52 1.0 0.26", "79 In4 0.995 1.82 1.3 0.24", "80 In3 1.013 1.59 0.3 0.55", "82 In4 1.007 1.63 0.4 0.91", "83 In5 1.009 1.63 0.9 0.96", "84 In4 0.974 2.20 0.7 1.19", "85 In4 0.997 1.71 0.4 1.34", "86 In4 0.972 2.24 0.6 0.96", "87 In4 0.985 2.02 1.5 0.34", "88 In4 0.971 2.34 0.5 0.38", "89 In4 1.030 1.46 0.8 1.03", "90 In4 1.014 1.56 0.4 0.70", "91 In4 1.002 1.69 0.5 1.17", "92 In4 1.055 1.46 1.5 0.25", "93 In4 0.991 1.79 0.4 0.73", "94 In3 0.979 2.10 0.3 0.44", "95 In4 0.988 1.83 1.3 0.86", "96 In3 0.983 2.11 1.5 0.31", "97 In4 1.005 1.61 0.8 0.90", "98 In4 1.014 1.62 0.2 1.28", "99 In3 1.012 1.60 0.4 0.43", "100 In3 1.038 1.58 1.8 0.28", "101 In3 1.016 1.59 0.9 0.31", "102 In4 0.991 1.79 0.7 0.85", "103 In4 1.017 1.53 0.4 1.22", "104 In4 0.993 1.75 0.6 0.74", "105 In4 1.016 1.61 0.5 0.31", "106 In4 0.988 1.69 0.3 0.40", "107 In4 1.017 1.59 0.6 1.11", "108 In3 0.981 1.92 0.2 0.17", "109 In3 0.971 2.40 0.2 0.70", "110 In4 0.989 1.83 0.5 0.86", "111 In3 0.972 2.36 0.4 0.62", "112 In3 1.015 1.60 0.5 0.48", "113 In4 1.002 1.83 1.0 1.26", "114 In4 0.975 2.42 0.8 0.62", "115 In4 0.998 1.69 0.7 1.12", "116 In4 0.980 1.87 0.5 1.23", "117 In4 0.976 2.39 0.8 0.99", "118 In3 0.981 1.99 0.4 0.02", "119 In4 1.063 1.41 0.4 0.62", "120 In3 0.986 1.85 0.4 0.86", "121 In3 0.988 1.76 0.4 0.91", "122 In3 0.975 2.27 0.3 0.59", "123 In4 1.021 1.56 0.6 0.94", "124 In4 0.989 1.77 0.6 0.72", "125 In4 0.971 2.15 0.6 0.65", "126 In3 0.993 1.87 0.8 0.27", "127 In3 0.968 2.51 0.6 0.63", "128 In4 0.986 1.76 0.4 1.20", "129 In4 0.982 2.15 0.9 1.04", "130 In3 0.969 2.46 0.5 0.23", "131 In5 0.980 2.01 0.7 0.99", "132 In4 0.983 1.78 0.4 0.60", "133 In3 0.979 2.16 0.3 0.27", "134 In4 0.992 1.79 0.6 0.57", "135 In4 0.997 1.69 0.5 0.40", "136 In4 1.015 1.51 0.7 0.82", "137 In4 1.008 1.65 0.9 0.98", "138 In4 1.009 1.67 0.8 1.11", "140 In3 0.969 2.46 1.0 0.47", "141 In4 0.974 2.23 1.5 0.49", "142 In3 0.971 2.21 0.5 0.61", "143 In4 1.001 1.69 0.6 0.94", "144 In4 0.998 1.68 1.6 0.92", "145 In4 0.979 2.17 0.9 0.74", "146 In4 0.978 1.89 0.3 1.35", "147 In4 1.020 1.51 0.9 0.93", "148 In4 0.973 2.46 1.1 1.50", "149 In3 0.968 2.44 0.5 0.84", "150 In3 1.012 1.67 0.6 0.33", "151 In4 1.004 1.78 1.0 1.03", "152 In4 1.009 1.68 0.8 1.15", "153 In4 0.976 1.90 0.6 0.35", "154 In3 0.974 2.24 0.4 0.71", "155 In4 0.981 2.00 1.0 0.94", "156 In4 0.976 2.29 0.5 0.68", "157 In4 0.972 2.19 0.4 1.33", "158 In3 1.030 1.58 0.4 0.42", "159 In4 0.978 2.17 0.3 1.34", "160 In4 0.987 1.86 1.5 0.00", "161 In4 0.992 1.76 0.9 0.98", "162 In3 0.988 1.83 0.5 0.03", "163 In4 0.977 2.06 0.7 0.77", "164 In4 0.982 1.99 0.4 1.38", "165 In4 1.001 1.58 0.9 0.78", "166 In4 0.997 1.74 0.6 2.55", "167 In4 0.975 2.10 0.6 1.06", "168 In4 0.980 1.85 0.6 1.62", "169 In4 0.977 2.15 0.6 0.68", "170 In3 0.978 2.12 0.5 0.76", "171 In4 1.017 1.63 0.8 0.93", "172 In4 0.970 2.35 1.0 0.65", "173 In3 0.979 2.34 0.3 0.37", "174 In3 1.030 1.45 0.6 0.23", "175 In4 1.002 1.72 0.5 1.52", "176 In4 0.979 2.30 0.5 1.56", "177 In4 1.012 1.67 1.0 0.92", "178 In4 1.003 1.69 0.9 1.30", "179 In3 0.970 2.61 0.2 0.61"], "mean_eV": 0.79, "standard_deviation_eV": 0.41, "mean_by_metals_eV": {"In3": "0.46 at 29 sites", "In4": "0.91 at 75 sites"}}, "O_on_which_no_minimum_was_kept": {"In3": 1, "In4": 1}, "cell's_gap_eV": {"r²SCAN": 1.09, "HSE06": 1.99, "DD-PBE0": 2.61, "HISS": 2.88, "HSE06, relaxed": 2.06}, "lowest_at_charge_+1": [{"site": "O 160 (In4)", "its_metals_in_the_perfect_film_(and_how_many_O_each_has)": "In at 2.10 Å (5 O), In at 2.15 Å (6 O), In at 2.19 Å (6 O), In at 2.45 Å (6 O)", "hydrogen_is": "a hydroxyl", "hydrogen": [{"nearest_O_Å": 0.986, "next_O_Å": 1.86, "between_those_O_Å": 2.84, "nearest_O's_metals": "In at 2.19 Å (6 O), In at 2.23 Å (6 O)", "Bader_charge_e": 0.61}], "H's_wavenumbers_cm⁻¹": [3323, 1122, 819], "film's_change": {"furthest_move": "O by 1.50 Å", "move_over_0.5_Å": "3 O and 3 In", "bonds_broken": "10 In–O", "bonds_made": "6 In–O"}, "atoms_within_3.5_Å_xyz": "H 0.00 0.00 0.00; O -0.07 0.12 0.98; O -0.02 0.01 -1.86; O 2.09 1.62 -0.13; In -1.61 -1.19 1.82; In 0.90 2.05 1.53; O 1.99 -1.55 -1.09; In 0.82 2.07 -1.93; O -1.12 -2.77 0.40; In 0.92 -2.93 0.14; In 3.17 -0.37 0.18; O -0.29 3.19 -0.49; In -1.90 -0.17 -2.66; O 2.22 -1.85 1.54", "formation_energy_eV": {"r²SCAN": -1.73, "HSE06": -1.7, "DD-PBE0": -1.42, "HISS": -1.44, "HSE06, relaxed": -1.6}}, {"site": "O 118 (In3)", "its_metals_in_the_perfect_film_(and_how_many_O_each_has)": "In at 2.06 Å (5 O), In at 2.08 Å (6 O), In at 2.16 Å (5 O)", "hydrogen_is": "a hydroxyl", "hydrogen": [{"nearest_O_Å": 0.981, "next_O_Å": 1.99, "between_those_O_Å": 2.94, "nearest_O's_metals": "In at 2.20 Å (6 O), In at 2.20 Å (6 O), In at 2.33 Å (5 O)", "Bader_charge_e": 0.61}], "H's_wavenumbers_cm⁻¹": [3429, 998, 917], "film's_change": {"furthest_move": "In by 0.37 Å", "bonds_broken": "1 In–O", "bonds_made": "1 In–O"}, "atoms_within_3.5_Å_xyz": "H 0.00 0.00 0.00; O 0.04 -0.31 0.93; O 0.46 0.49 -1.87; O 0.03 2.39 0.29; In -1.02 -2.23 0.98; In 2.08 -0.81 1.59; In -0.23 1.63 2.20; O -0.25 -2.54 -1.05; In 1.68 1.97 -0.99; In 1.35 -1.38 -2.07; O 2.79 0.61 0.17; O -2.68 -1.06 0.41; O 2.32 -2.20 -0.16; In -1.12 1.08 -3.13", "formation_energy_eV": {"r²SCAN": -1.71, "HSE06": -1.54, "DD-PBE0": -1.28, "HISS": -1.16, "HSE06, relaxed": -1.48}}, {"site": "O 162 (In3)", "its_metals_in_the_perfect_film_(and_how_many_O_each_has)": "In at 2.06 Å (5 O), In at 2.12 Å (6 O), In at 2.35 Å (6 O)", "hydrogen_is": "a hydroxyl", "hydrogen": [{"nearest_O_Å": 0.988, "next_O_Å": 1.84, "between_those_O_Å": 2.82, "nearest_O's_metals": "In at 2.11 Å (5 O), In at 2.18 Å (6 O)", "Bader_charge_e": 0.6}], "H's_wavenumbers_cm⁻¹": [3270, 1093, 947], "film's_change": {"furthest_move": "O by 0.50 Å", "bonds_made": "1 In–O"}, "atoms_within_3.5_Å_xyz": "H 0.00 0.00 0.00; O 0.50 -0.28 0.81; O -1.09 0.46 -1.41; In 0.23 -2.37 0.87; O 2.13 1.34 -0.72; In -0.79 0.23 2.50; O -0.44 2.15 1.59; In -1.76 2.08 -0.15; O -1.64 -2.25 -0.02; In 0.41 1.45 -2.39; O -2.53 0.48 1.28; In -1.44 -1.63 -2.08; In 3.05 -0.43 -0.05; O 2.06 -2.30 -0.34; In 1.54 2.60 0.83; O -0.03 3.08 -1.03; O 0.43 -1.25 -2.97", "formation_energy_eV": {"r²SCAN": -1.69, "HSE06": -1.7, "DD-PBE0": -1.42, "HISS": -1.5, "HSE06, relaxed": -1.61}}], "lowest_H⁻_at_charge_−1,_from_178_starts": [{"hydrogen_is": "H on metal", "hydrogen": [{"nearest_O_Å": 2.609, "its_metals": "In at 1.88 Å (4 O), In at 1.94 Å (4 O)", "Bader_charge_e": -0.46}], "H's_wavenumbers_cm⁻¹": [1512, 918, 509], "film's_change": {"furthest_move": "O by 0.96 Å", "move_over_0.5_Å": "2 O", "bonds_broken": "5 In–O", "bonds_made": "2 In–O"}, "atoms_within_3.5_Å_xyz": "H 0.00 0.00 0.00; In -1.10 1.20 -0.94; In 1.51 0.12 1.20; O 1.26 -2.03 1.05; O -2.00 -0.52 -1.69; O 0.62 2.35 -1.22; O 0.63 1.97 1.77; O -1.31 -0.64 2.50; O 2.89 0.42 -0.32; In 1.91 0.90 -2.15; O -2.32 2.07 0.54; In -1.55 1.45 2.41; O 0.97 -2.25 -2.20; In -0.65 -2.70 1.82; O 0.15 0.39 -3.37; In -0.86 -1.71 -2.91", "formation_energy_eV": {"r²SCAN": 1.32, "HSE06": 1.07, "DD-PBE0": 0.8, "HISS": 0.47, "HSE06, relaxed": 1.09}}, {"hydrogen_is": "H on metal", "hydrogen": [{"nearest_O_Å": 2.596, "its_metals": "In at 1.75 Å (4 O), In at 2.39 Å (5 O)", "Bader_charge_e": -0.41}], "H's_wavenumbers_cm⁻¹": [1665, 634, 546], "film's_change": {"furthest_move": "O by 1.03 Å", "move_over_0.5_Å": "2 O", "bonds_broken": "1 In–O", "bonds_made": "2 In–O"}, "atoms_within_3.5_Å_xyz": "H 0.00 0.00 0.00; In -0.65 1.41 -0.81; In 0.88 0.45 2.18; O -1.18 0.38 2.28; In 0.71 -2.53 -0.14; O -1.05 -2.23 -1.12; O 1.23 -1.60 1.85; O 1.26 1.90 -1.73; O 2.77 0.44 0.91; O 2.43 -1.65 -0.89; O -0.98 0.78 -2.92; O -2.78 1.63 -0.26; In 2.91 0.53 -1.37", "formation_energy_eV": {"r²SCAN": 1.38, "HSE06": 1.24, "DD-PBE0": 0.96, "HISS": 0.71, "HSE06, relaxed": 1.24}}], "level_(+1/−1)_with_H⁻_alone_at_−1,_from_the_conduction_edge_eV": {"r²SCAN": 1.52, "HSE06": 1.39, "DD-PBE0": 1.11, "HISS": 0.99, "HSE06, relaxed": 1.35}, "methods_agree_on_its_sign": true, "lowest_hydroxyls_beside_two_trapped_electrons_at_charge_−1,_from_381_starts": [{"hydrogen_is": "a hydroxyl", "hydrogen": [{"nearest_O_Å": 0.975, "next_O_Å": 2.05, "between_those_O_Å": 2.98, "nearest_O's_metals": "In at 2.17 Å (4 O), In at 2.19 Å (6 O)", "Bader_charge_e": 0.57}], "trapped_electrons": {"of_the_highest_filled_level": "In with 4 O has 21% (and gains 0.69 e), In with 4 O has 13% (and gains 0.36 e)", "closest_of_those_metals": "In–In at 2.78 Å, against 3.45 in the perfect film"}, "H's_wavenumbers_cm⁻¹": [3545, 992, 808], "film's_change": {"furthest_move": "O by 1.26 Å", "move_over_0.5_Å": "2 O and 1 In", "bonds_broken": "2 In–O", "bonds_made": "2 In–O"}, "atoms_within_3.5_Å_xyz": "H 0.00 0.00 0.00; O 0.38 -0.51 0.74; O -1.25 0.48 -1.55; O 2.01 1.24 -0.77; In -0.22 -2.49 0.10; O -0.52 2.00 1.57; In -0.91 -0.05 2.44; In -1.84 2.01 -0.18; In 0.36 1.34 -2.50; In 2.90 -0.55 -0.11; O -2.65 0.45 1.24; In 1.43 2.52 0.77; In -1.43 -1.56 -2.22; O 1.95 -2.38 -0.56; O -0.09 2.95 -1.06; O -2.01 -2.39 1.12; O 0.44 -0.94 -3.19", "formation_energy_eV": {"r²SCAN": 0.62, "HSE06": 0.3, "DD-PBE0": 0.03, "HISS": -0.21, "HSE06, relaxed": 0.26}, "notes": ["Here, in r²SCAN, the highest filled level lies over the conduction edge or within 0.3 eV of it, so in a larger cell the band may take its electrons."]}, {"hydrogen_is": "a hydroxyl", "hydrogen": [{"nearest_O_Å": 1.004, "next_O_Å": 1.67, "between_those_O_Å": 2.67, "nearest_O's_metals": "In at 2.22 Å (6 O), In at 2.24 Å (4 O), In at 2.46 Å (6 O)", "Bader_charge_e": 0.61}], "trapped_electrons": {"of_the_highest_filled_level": "In with 4 O has 20% (and gains 0.57 e), In with 5 O has 14% (and gains 0.44 e)", "closest_of_those_metals": "In–In at 2.82 Å, against 3.38 in the perfect film"}, "H's_wavenumbers_cm⁻¹": [2968, 1200, 1055], "film's_change": {"furthest_move": "O by 2.41 Å", "move_over_0.5_Å": "3 O", "bonds_broken": "5 In–O", "bonds_made": "5 In–O"}, "atoms_within_3.5_Å_xyz": "H 0.00 0.00 0.00; O -0.41 -0.54 -0.74; O 0.53 0.96 1.26; In -1.72 1.14 -1.38; O 1.55 -1.79 0.91; In -0.48 -2.38 0.88; In 1.23 -1.04 -2.18; In 2.56 0.32 1.11; O 0.03 2.51 -1.33; O -2.31 1.55 0.63; O 2.69 0.40 -1.02; In -0.52 2.71 0.96; O -1.00 -1.41 2.68; In 0.07 0.34 3.20", "formation_energy_eV": {"r²SCAN": 0.63, "HSE06": 0.37, "DD-PBE0": 0.1, "HISS": 0.02, "HSE06, relaxed": 0.33}, "notes": ["Here, in r²SCAN, the highest filled level lies over the conduction edge or within 0.3 eV of it, so in a larger cell the band may take its electrons.", "The film doesn't go back once this form is undone, but in r²SCAN stays 1.79 eV over where it began, which could hide a gain of its own."]}, {"hydrogen_is": "a hydroxyl", "hydrogen": [{"nearest_O_Å": 0.974, "next_O_Å": 2.0, "between_those_O_Å": 2.84, "nearest_O's_metals": "In at 2.15 Å (5 O), In at 2.17 Å (5 O)", "Bader_charge_e": 0.6}], "trapped_electrons": {"of_the_highest_filled_level": "In with 4 O has 20% (and gains 0.64 e), In with 4 O has 16% (and gains 0.51 e)", "closest_of_those_metals": "In–In at 2.83 Å, against 3.34 in the perfect film"}, "H's_wavenumbers_cm⁻¹": [3581, 971, 580], "film's_change": {"furthest_move": "O by 1.89 Å", "move_over_0.5_Å": "6 O and 4 In", "bonds_broken": "6 In–O", "bonds_made": "4 In–O"}, "atoms_within_3.5_Å_xyz": "H 0.00 0.00 0.00; O 0.54 0.75 -0.32; O -1.08 -1.58 -0.56; In 1.87 0.07 -1.86; O -2.32 1.36 -0.03; In 0.50 2.54 0.90; O 1.78 -1.87 -1.07; O 0.19 1.25 2.54; O 0.33 -1.53 2.49; In -2.87 -0.64 -0.10; In -0.84 -2.86 1.11; In 0.00 -2.38 -2.11; In 1.95 -0.21 2.61; O -2.34 -1.44 1.79; In -1.66 2.46 -1.72; O 1.52 2.07 -2.33; In -1.23 -0.31 3.25", "formation_energy_eV": {"r²SCAN": 0.8, "HSE06": 0.57, "DD-PBE0": 0.29, "HISS": 0.21, "HSE06, relaxed": 0.53}, "notes": ["The film doesn't go back once this form is undone, but in r²SCAN stays 0.14 eV over where it began, which could hide a gain of its own."]}], "that_level_with_the_lower_of_H⁻_and_a_hydroxyl_beside_two_trapped_electrons_eV": {"r²SCAN": 1.18, "HSE06": 1.0, "DD-PBE0": 0.73, "HISS": 0.65, "HSE06, relaxed": 0.94}, "methods_agree_on_that_one's_sign": true, "note_on_it": "In r²SCAN it rests on a shallow trap, whose electrons the band may take in a larger cell.", "notes": ["The defect was undone at 82 minima of charge +1, and the film gained under 0.05 eV at each."], "run_times": ["rough r²SCAN relaxations of a search, in our DFT code, 185 runs (180 to 181 atoms): 153 to 4,260 s each on 4 vCPUs (AMD EPYC, Intel Xeon).", "r²SCAN single points at the search's sites, with the search for lower states, in our DFT code, 5 runs (181 atoms): 43 to 124 s each on one H200.", "r²SCAN relaxation and single point, in our DFT code, 8 runs (180 to 181 atoms): 12 to 20 s each on one H200.", "single points in HSE06, DD-PBE0, HISS, with the search for lower states, in our DFT code, 20 runs (180 to 181 atoms): 36 to 60 s each on one H200.", "HSE06 relaxation and single point, in our DFT code, 8 runs (180 to 181 atoms): 23 to 29 s each on one H200.", "rough r²SCAN relaxations of a search, in our DFT code (180 atoms): 38 s on 8 vCPUs (AMD EPYC).", "single points in r²SCAN, HSE06, DD-PBE0, HISS, with the search for lower states, in our DFT code (180 atoms): 147 s on one H200.", "single points in HSE06, with the search for lower states, in our DFT code (180 atoms): 46 s on one H200.", "the whole cell's rough r²SCAN force constants, by finite differences, in our DFT code, 17 runs (181 atoms): 146 to 198 s each on one H200.", "r²SCAN saddle search and single point, in our DFT code, 12 runs (181 atoms): 13 to 19 s each on one H200.", "HSE06 saddle search and single point, in our DFT code, 12 runs (181 atoms): 30 to 49 s each on one H200.", "the molecule H₂ in each method, in our DFT code (2 atoms): 69 s on one H200.", "r²SCAN relaxation and single point, in our DFT code, 6 runs (180 to 181 atoms): 197 to 775 s each on 8 vCPUs (AMD EPYC, Intel Xeon).", "single points in HSE06, DD-PBE0, HISS, with the search for lower states, in our DFT code, 7 runs (181 atoms): 42 to 56 s each on one H100.", "HSE06 relaxation and single point, in our DFT code (181 atoms): 30 s on one H100.", "the whole cell's rough r²SCAN force constants, by finite differences, in our DFT code, 5 runs (181 atoms): 165 to 203 s each on one H100.", "r²SCAN saddle search and single point, in our DFT code, 4 runs (181 atoms): 238 to 343 s each on 8 vCPUs (AMD EPYC, Intel Xeon).", "HSE06 saddle search and single point, in our DFT code, 4 runs (181 atoms): 34 to 37 s each on one H100.", "r²SCAN force constants by finite differences, in our DFT code, 7 runs (181 atoms): 13 to 21 s each on one H200.", "r²SCAN force constants by finite differences, in our DFT code, 4 runs (181 atoms): 393 to 1,631 s each on 8 vCPUs (AMD EPYC, Intel Xeon).", "HSE06 relaxation and single point, in our DFT code, 3 runs (181 atoms): 889 to 2,143 s each on 16 vCPUs (Intel Xeon).", "single points in HSE06, DD-PBE0, HISS, with the search for lower states, in our DFT code (181 atoms): 1,805 s on 16 vCPUs (Intel Xeon)."]}